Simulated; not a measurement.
{"formula": "Sr2Mg12Ag7", "space_group": "P-6", "property": "electric field gradients and quadrupole couplings", "method": {"name": "r²SCAN", "program": "dft", "known_error": "In our tests on 74 crystals, 83 quadrupole couplings of various elements lay typically 10% from the measured ones, and within 25% four times in five, though small ones can be far off."}, "notes": ["The gradients are for atoms at rest. Vzz is the tensor's principal value of largest size. A coupling is the size of eQVzz/h, for the isotope's tabulated quadrupole moment Q (Stone, IAEA, INDC(NDS)-0833, 2021). A site's number counts its element's sites in the structure's order."], "caution": "Some of these results are doubtful; see the notes after them.", "structure": {"cell": {"a": 11.096, "c": 4.443}, "sites": [["Sr", "1a", 0, 0, 0], ["Sr", "1d", "1/3", "2/3", 0.5], ["Mg", "3j", 0.1142, 0.3834, 0], ["Mg", "3j", 0.3868, 0.2007, 0], ["Mg", "3k", 0.0403, 0.7512, 0.5], ["Mg", "3k", 0.5494, 0.1249, 0.5], ["Ag", "1e", "2/3", "1/3", 0], ["Ag", "3j", 0.0583, 0.5998, 0], ["Ag", "3k", 0.2524, 0.0324, 0.5]], "relaxed_in": "r²SCAN", "starting_structure": "a calculated one from the Alexandria database"}, "values": {"sites": {"Sr1": {"Vzz_1e21_V_per_m2": -0.86, "asymmetry": 0.0, "isotope": "87Sr", "quadrupole_coupling_size_MHz": 6.33, "highest_NQR_line_MHz": 1.06}, "Sr2": {"Vzz_1e21_V_per_m2": -3.03, "asymmetry": 0.0, "isotope": "87Sr", "quadrupole_coupling_size_MHz": 22.4, "highest_NQR_line_MHz": 3.73}, "Mg1": {"Vzz_1e21_V_per_m2": -0.39, "asymmetry": 0.89, "Vzz_axis": "at right angles to c (towards a neighbouring Mg)", "isotope": "25Mg", "quadrupole_coupling_size_MHz": 1.9, "highest_NQR_line_MHz": 0.512}, "Mg2": {"Vzz_1e21_V_per_m2": -0.66, "asymmetry": 0.63, "Vzz_axis": "at right angles to c", "isotope": "25Mg", "quadrupole_coupling_size_MHz": 3.17, "highest_NQR_line_MHz": 0.891}, "Mg3": {"Vzz_1e21_V_per_m2": -0.44, "asymmetry": 0.36, "Vzz_axis": "at right angles to c (towards a neighbouring Ag)", "isotope": "25Mg", "quadrupole_coupling_size_MHz": 2.11, "highest_NQR_line_MHz": 0.618}, "Mg4": {"Vzz_1e21_V_per_m2": 0.41, "asymmetry": 0.21, "Vzz_axis": "at right angles to c (towards a neighbouring Ag)", "isotope": "25Mg", "quadrupole_coupling_size_MHz": 1.99, "highest_NQR_line_MHz": 0.592}, "Ag1": {"Vzz_1e21_V_per_m2": null}, "Ag2": {"Vzz_1e21_V_per_m2": null}, "Ag3": {"Vzz_1e21_V_per_m2": 3.65, "asymmetry": 0.51}}}, "ground_state": {"method": "r²SCAN", "program": "dft", "energy_above_hull_meV_per_atom": 36, "magnetic_order": "none"}, "notes_on_the_results": {"notes": ["In 10²¹ V/m², Vzz comes out as −1.18 (asymmetry 0.00) at Ag1 and −1.04 (asymmetry 0.75) at Ag2. That isn't given as a value, since it changes much with the k-points.", "At Mg1, a coarser mesh of k-points changes the gradient by 9%.", "At Mg2, a coarser mesh of k-points changes the gradient by 14%.", "At Mg3, a coarser mesh of k-points changes the gradient by 12%.", "At Mg4, a coarser mesh of k-points changes the gradient by 22%.", "At Sr1, Sr2 and Ag3, a coarser mesh of k-points may change the gradient by up to a quarter, or by 0.04 × 10²¹ V/m² where it is small.", "Where the asymmetry is near 1, Vzz's sign and axis say little."]}, "run_times": {"this_property": ["r²SCAN single point with electric field gradients, 2 runs (21 atoms): 32 s (275 k-points) and 61 s (504 k-points) on 16 vCPUs (Intel Xeon)."]}}